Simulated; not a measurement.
{"formula": "Sr2PtSn3", "space_group": "Fmmm", "property": "electric field gradients and quadrupole couplings", "method": {"name": "r²SCAN", "program": "dft", "known_error": "These runs use's own PAW data, which differ from the ground state's."}, "notes": ["The gradients are for atoms at rest. Vzz is the tensor's principal value of largest size. A coupling is the size of eQVzz/h, for the isotope's tabulated quadrupole moment Q (Stone, IAEA, INDC(NDS)-0833, 2021). A site's number counts its element's sites in the structure's order.", "Spin–orbit coupling is left out, which can move the gradients at and beside Pt and Sn. In our tests it moved some heavy elements' by next to nothing, and Bi's in Bi₂Se₃ by over half.", "We haven't compared a gradient at Pt with measurement, so the known error doesn't cover it."], "caution": "Some of these results are doubtful; see the notes after them.", "values": {"sites": {"Sr1": {"Vzz_1e21_V_per_m2": 1.3, "asymmetry": 0.46, "isotope": "87Sr", "quadrupole_coupling_size_MHz": 9.58, "highest_NQR_line_MHz": 1.57}, "Sr2": {"Vzz_1e21_V_per_m2": 0.9, "asymmetry": 0.98, "isotope": "87Sr", "quadrupole_coupling_size_MHz": 6.67, "highest_NQR_line_MHz": 1.02}, "Pt": {"Vzz_1e21_V_per_m2": 21.6, "asymmetry": 0.07, "Vzz_axis": "along b"}, "Sn1": {"Vzz_1e21_V_per_m2": 8.86, "asymmetry": 0.78}, "Sn2": {"Vzz_1e21_V_per_m2": 9.38, "asymmetry": 0.52}}}, "structure": {"cell": {"a": 9.388, "b": 9.448, "c": 16.224}, "sites": [["Sr", "8f", 0.25, 0.25, 0.25], ["Sr", "8h", 0, 0.2443, 0], ["Pt", "8i", 0, 0, 0.1658], ["Sn", "8i", 0, 0, 0.3255], ["Sn", "16n", 0.241, 0, 0.087]], "relaxed_in": "r²SCAN", "starting_structure": "a guess, made by putting other elements into a known structure and scaling its cell"}, "ground_state": {"method": "r²SCAN", "program": "dft", "energy_above_hull_meV_per_atom": 53, "magnetic_order": "none"}, "notes_on_the_results": {"notes": ["By Löwdin's projections in the DFT code, Pt's d orbitals hold 9.16 electrons, and dxy + dx²−y² − (dxz + dyz)/2 − dz² is −0.15, with z along the axis of Vzz. These counts move charge from anions to cations, so they compare only between sites with like neighbours, and to about 0.03 electron. A positive imbalance makes Vzz more positive, but uneven p orbitals, which aren't counted, often outweigh it.", "The gradient at Pt is what is left of large parts that cancel.", "At Sr1, Sr2, Sn1 and Sn2, a coarser mesh of k-points may change the gradient by up to a quarter, or by 0.04 × 10²¹ V/m² where it is small.", "Where the asymmetry is near 1, Vzz's sign and axis say little."]}, "run_times": {"this_property": ["r²SCAN single point with electric field gradients (12 atoms, 512 k-points): 1.9 min on 4 vCPUs (Intel Xeon).", "r²SCAN single point with electric field gradients on a coarser k-mesh as a check (12 atoms, 243 k-points): 49 s on 4 vCPUs (Intel Xeon).", "r²SCAN single point (12 atoms, 243 k-points): 9 s on 16 vCPUs (AMD EPYC).", "Together these used 13 vCPU-minutes."]}}